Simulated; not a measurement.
{"formula": "TiSnO3", "space_group": "P4mm", "property": "band gap", "method": {"name": "HSE06, without phonons or spin–orbit coupling, but for the values that name the coupling", "program": "dft", "known_error": "In our tests on 25 oxides of early transition metals to which it gave 2 to 4 eV, HSE06 missed the measured gap, mostly an edge of absorption, by 0.4 eV on average, and was usually too wide."}, "notes": ["The change that spin–orbit coupling makes to the gap is from HSE06 made self-consistent with it."], "values": {"band_gap_eV": 2.13, "gap_type": "indirect", "valence_top_at": "X", "conduction_bottom_at": "Γ", "least_direct_gap_eV": 3.33, "least_direct_gap_at": "X", "band_gap_with_spin_orbit_eV": 2.13, "least_direct_gap_with_spin_orbit_eV": 3.29}, "measured": ["Measured on TiSnO3 (R-3): band gap 1.82 eV (powder, diffuse reflectance)."], "structure": {"cell": {"a": 3.805, "c": 4.579}, "sites": [["Ti", "1a", 0, 0, 0], ["Sn", "1b", 0.5, 0.5, 0.4241], ["O", "1a", 0, 0, 0.6272], ["O", "2c", 0.5, 0, 0.1272]], "relaxed_in": "r²SCAN", "starting_structure": "a calculated one from the Alexandria database"}, "ground_state": {"method": "r²SCAN", "program": "dft", "energy_above_hull_meV_per_atom": 94, "band_gap_eV": 1.25, "band_gap_with_spin_orbit_eV": 1.24, "magnetic_order": "none"}, "notes_on_the_results": {"notes": ["The remaining notes are on the crystal's structure and ground state.", "Another structure of this formula, one from the Materials Project in space group R-3, lies 83 meV per atom below the crystal."]}, "run_times": {"this_property": ["HSE06 single point with band energies, 2 runs (5 atoms): 6 s (54 k-points, bands at 1 k-point) and 10 s (216 k-points, bands at 2 k-points) on 16 vCPUs (AMD EPYC).", "HSE06+SOC single point with band energies (5 atoms, 54 k-points, bands at 1 k-point): 15 s on 16 vCPUs (AMD EPYC).", "Together these used 8.3 vCPU-minutes."]}}